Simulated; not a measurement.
{"series": "Core levels after adsorption of SiH4 on bare Cu", "what_changes": "the face", "about": "These values are gathered from the members' own records, and the series may have further members that aren't given here. A pair of members is compared in the methods that have both. The methods disagree on it if two put it in opposite orders, each by more than any stated margin, and it's otherwise too close to tell if one is within that margin. Signs are counted likewise. A percentage is null where the mean size is within the margin. Agreement between methods doesn't show that they're right.", "quantities": [{"quantity": "Si 2p3/2 binding energy from the Fermi level, in eV", "methods_and_checks": ["Plane-wave PAW DFT in VASP 6.6.1, as the difference of total energies with and without a core hole, corrected on a surface for the hole's periodic images. Each functional takes the same structure, which r²SCAN+rVV10 in our DFT code relaxed, mostly from a learned potential's proposal. Each element's binding energies are tied to one measured line, so the functionals' agreement on their size shows little, and it's their changes between members that test them. The runs have a frozen core, and on our test molecules r²SCAN's 2p shifts of Al, Si, P and S were on average 6 to 7% larger than all-electron PySCF's, by up to 0.6 eV, and some metals' were off by as large a share or more. A small shift whose initial- and final-state parts nearly cancel can be off by a larger one. A member with unlike atoms of an element gives the sort that its note names. Unless the quantity names an element, that atom can be of another element from one member to the next, as the one that binds comes first. Outside metals each face has its own zero, its vacuum level, so a change of binding energy between faces includes that of their potentials, and spectra wouldn't show it as it stands. Members can differ in their site and coverage, and their own records have the known errors."], "members": [{"member": "bare Cu(111)", "note": "2p3/2 of Si in SiH4, bonded to 4 H, and to 2 Cu of the surface; its sort is unchecked against measurements", "r²SCAN": 100.1, "RPBE": 100.13, "PBEsol": 100.12}, {"member": "bare Cu(100)", "note": "2p3/2 of Si in SiH4, bonded to 4 H, and to 2 Cu of the surface; its sort is unchecked against measurements", "r²SCAN": 100.11, "RPBE": 100.13, "PBEsol": 100.12}], "agreement": {"margin": 0.1, "all methods": {"on_each_member's_sign": {"agree": 2, "disagree": 0}, "on_each_pair's_order": {"agree": 0, "disagree": 0, "too_close_to_tell": 1}}, "RPBE against r²SCAN": {"on_each_member's_sign": {"agree": 2, "disagree": 0}, "on_each_pair's_order": {"agree": 0, "disagree": 0, "too_close_to_tell": 1}, "mean_difference": 0.025, "mean_absolute_difference_as_percent_of_the_mean_size": 0.0, "mean_absolute_difference_in_changes_between_members_as_percent_of_their_mean_size": null}, "PBEsol against r²SCAN": {"on_each_member's_sign": {"agree": 2, "disagree": 0}, "on_each_pair's_order": {"agree": 0, "disagree": 0, "too_close_to_tell": 1}, "mean_difference": 0.015, "mean_absolute_difference_as_percent_of_the_mean_size": 0.0, "mean_absolute_difference_in_changes_between_members_as_percent_of_their_mean_size": null}}}, {"quantity": "shift from free SiH4's Si bonded to 4 H, in eV", "methods_and_checks": ["Plane-wave PAW DFT in VASP 6.6.1, as the difference of total energies with and without a core hole, corrected on a surface for the hole's periodic images. Each functional takes the same structure, which r²SCAN+rVV10 in our DFT code relaxed, mostly from a learned potential's proposal. Each element's binding energies are tied to one measured line, so the functionals' agreement on their size shows little, and it's their changes between members that test them. The runs have a frozen core, and on our test molecules r²SCAN's 2p shifts of Al, Si, P and S were on average 6 to 7% larger than all-electron PySCF's, by up to 0.6 eV, and some metals' were off by as large a share or more. A small shift whose initial- and final-state parts nearly cancel can be off by a larger one. A member with unlike atoms of an element gives the sort that its note names. Unless the quantity names an element, that atom can be of another element from one member to the next, as the one that binds comes first. Outside metals each face has its own zero, its vacuum level, so a change of binding energy between faces includes that of their potentials, and spectra wouldn't show it as it stands. Members can differ in their site and coverage, and their own records have the known errors."], "members": [{"member": "bare Cu(111)", "note": "2p3/2 of Si in SiH4, bonded to 4 H, and to 2 Cu of the surface; counted from free SiH4's Si bonded to 4 H; its sort is unchecked against measurements", "r²SCAN": -2.14, "RPBE": -2.36, "PBEsol": -2.06}, {"member": "bare Cu(100)", "note": "2p3/2 of Si in SiH4, bonded to 4 H, and to 2 Cu of the surface; counted from free SiH4's Si bonded to 4 H; its sort is unchecked against measurements", "r²SCAN": -2.4, "RPBE": -2.59, "PBEsol": -2.29}], "agreement": {"margin": 0.1, "all methods": {"on_each_member's_sign": {"agree": 2, "disagree": 0}, "on_each_pair's_order": {"agree": 1, "disagree": 0}}, "RPBE against r²SCAN": {"on_each_member's_sign": {"agree": 2, "disagree": 0}, "on_each_pair's_order": {"agree": 1, "disagree": 0}, "mean_difference": -0.205, "mean_absolute_difference_as_percent_of_the_mean_size": 9.0, "mean_absolute_difference_in_changes_between_members_as_percent_of_their_mean_size": 11.5}, "PBEsol against r²SCAN": {"on_each_member's_sign": {"agree": 2, "disagree": 0}, "on_each_pair's_order": {"agree": 1, "disagree": 0}, "mean_difference": 0.095, "mean_absolute_difference_as_percent_of_the_mean_size": 4.2, "mean_absolute_difference_in_changes_between_members_as_percent_of_their_mean_size": 11.5}}}, {"quantity": "shift from the substrate's own line, of a surface atom that the species has changed, in eV", "methods_and_checks": ["Plane-wave PAW DFT in VASP 6.6.1, as the difference of total energies with and without a core hole, corrected on a surface for the hole's periodic images. Each functional takes the same structure, which r²SCAN+rVV10 in our DFT code relaxed, mostly from a learned potential's proposal. Each element's binding energies are tied to one measured line, so the functionals' agreement on their size shows little, and it's their changes between members that test them. The runs have a frozen core, and on our test molecules r²SCAN's 2p shifts of Al, Si, P and S were on average 6 to 7% larger than all-electron PySCF's, by up to 0.6 eV, and some metals' were off by as large a share or more. A small shift whose initial- and final-state parts nearly cancel can be off by a larger one. A member with unlike atoms of an element gives the sort that its note names. Unless the quantity names an element, that atom can be of another element from one member to the next, as the one that binds comes first. Outside metals each face has its own zero, its vacuum level, so a change of binding energy between faces includes that of their potentials, and spectra wouldn't show it as it stands. Members can differ in their site and coverage, and their own records have the known errors."], "members": [{"member": "bare Cu(111)", "note": "2p3/2 of surface Cu bonded to H and 9 Cu, and to Si of the species; its sort is unchecked against measurements", "r²SCAN": 0.53, "RPBE": 0.52, "PBEsol": 0.54}, {"member": "bare Cu(100)", "note": "2p3/2 of surface Cu bonded to H and 8 Cu, and to Si of the species; its sort is unchecked against measurements", "r²SCAN": 0.39, "RPBE": 0.39, "PBEsol": 0.4}], "agreement": {"margin": 0.1, "all methods": {"on_each_member's_sign": {"agree": 2, "disagree": 0}, "on_each_pair's_order": {"agree": 1, "disagree": 0}}, "RPBE against r²SCAN": {"on_each_member's_sign": {"agree": 2, "disagree": 0}, "on_each_pair's_order": {"agree": 1, "disagree": 0}, "mean_difference": -0.005, "mean_absolute_difference_as_percent_of_the_mean_size": 1.1, "mean_absolute_difference_in_changes_between_members_as_percent_of_their_mean_size": 7.1}, "PBEsol against r²SCAN": {"on_each_member's_sign": {"agree": 2, "disagree": 0}, "on_each_pair's_order": {"agree": 1, "disagree": 0}, "mean_difference": 0.01, "mean_absolute_difference_as_percent_of_the_mean_size": 2.2, "mean_absolute_difference_in_changes_between_members_as_percent_of_their_mean_size": 0.0}}}]}